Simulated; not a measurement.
{"formula": "BaIr2Cu", "space_group": "R3m", "property": "surface energy and work function", "of": {"face": "(0 0 0 1)", "terminations": ["Cu, with Ir at 0.43 Å beneath it as cut", "Ba, with Ir at 2.48 Å beneath it as cut"]}, "method": {"name": "r²SCAN on a slab", "program": "dft", "known_error": "In our r²SCAN tests on four faces of Fe and Ni, work functions were 0.25 to 1.0 eV too low, and Fe's mean surface energy matched measurement; other magnets' are untested."}, "notes": ["The slab was started in the crystal's magnetic order, and no other was tried at the face.", "The surface stress is rough: in our test on one face of a metal, it went from 0.8 to 1.9 N/m with the mesh and the thickness.", "The moments are sizes, for each element's outermost atoms, however deep those lie. Each is within a sphere whose radius is about 0.4 of its atom's shortest bond, so a change in that bond at the face changes the value by that alone.", "The cut breaks 24.2 Ba–Ir (3.07 to 3.88 Å) and 18.2 Ba–Cu (3.56 Å) bonds per nm², for the two new faces together.", "The slab's two sides differ, so its energy and stress are their means, and any pair of numbers is in the order of the terminations.", "The slab is bare and stoichiometric. A learned potential (PET-OMat) chose its cut and starting positions, from which r²SCAN relaxed it, with its middle held. A reconstruction may have been missed, and no other thickness was tried.", "The values leave out spin–orbit coupling.", "The remaining notes are on the crystal's structure and ground state.", "The magnetic orders were compared without spin–orbit coupling, which is strong on Ir, and can change which is lowest.", "r²SCAN can give a metal moments that are too large, or that the real one lacks, and can choose the wrong order."], "caution": "The crystal's structure or ground state is in some doubt; see the notes after the results.", "values": {"mean_surface_energy_J_per_m2": 1.0, "work_function_eV": [5.29, 2.74], "mean_tensile_surface_stress_averaged_over_directions_N_per_m": 1.6, "outer_atoms_move_out_from_slab_middle_A": [{"Cu": 0.12}, {"Ba": -0.19}], "moment_within_spheres_of_topmost_atoms_μB": [{"Ir": 0.45}, {"Ir": 0.38}], "their_moment_within_spheres_in_the_crystal_μB": [{"Ir": 0.51}, {"Ir": 0.49}]}, "structure": {"cell": {"a": 4.368, "c": 16.655}, "sites": [["Ba", "3a", 0, 0, 0], ["Ir", "3a", 0, 0, 0.1844], ["Ir", "3a", 0, 0, 0.5105], ["Cu", "3a", 0, 0, 0.8178]], "relaxed_in": "r²SCAN", "starting_structure": "a calculated one from the Alexandria database", "slab": {"atoms": 12, "thickness_A": 16.7, "surface_cell": {"a": 4.37, "b": 4.37, "gamma": 120.0}}}, "ground_state": {"method": "r²SCAN", "program": "dft", "energy_above_hull_meV_per_atom": 44, "magnetic_order": "ferromagnetic", "kind_of_order_is_decided_in_this_method": false}, "notes_on_the_results": {"notes": ["Another cut of this face gives 0.91 J/m², as the mean of its two sides.", "The remaining notes are on the crystal's structure and ground state.", "The magnetic order is undecided, since the lowest states are too close to rank with confidence."]}, "run_times": {"this_property": ["The learned potential PET-OMat, first guess at the structure, which DFT may not use (4 atoms): 14 s on 4 vCPUs (AMD EPYC).", "The learned potential PET-OMat, screening and relaxations of candidate slabs, 3 runs (at most 96 atoms): from 25 s (1 face) to 2.0 min (13 faces) on 16 vCPUs, summing to 2.8 min.", "r²SCAN relaxation in a fixed cell, 7 runs (spin-polarised, cell with vacuum): from 29 s (12 atoms, 81 k-points, 5 steps) to 3.5 min (24 atoms, 30 k-points, 5 steps) on 16 vCPUs, summing to 11 min.", "r²SCAN single point, 9 runs (spin-polarised): from 32 s (12 atoms, 117 k-points, cell with vacuum) to 6.0 min (24 atoms, 63 k-points, cell with vacuum) on 16 vCPUs, summing to 16 min.", "r²SCAN single point, 2 runs (4 atoms, spin-polarised): 72 s (2,028 k-points) and 2.4 min (2,223 k-points) on 4 vCPUs (AMD EPYC).", "Together these used 8.2 vCPU-hours.", "These runs were for 6 cuts of its faces together."]}}